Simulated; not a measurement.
{"material": "amorphous SiO₂/largely crystalline HfO₂ with an oxide layer of 75% Ca and 25% P", "family": "dipole layers between amorphous silica and largely crystalline hafnia", "design": {"dopant": "P", "codopant": "Ca", "share": 75}, "added_cations_1e14_per_cm2": {"Ca": 5.44, "P": 1.81}, "method": "Learned potentials made this structure. NEP89 quenched the two films, and PET-MAD relaxed them, and then, with every mass set to 25 u, melted the middle of the stack at 5000 K, held it at 3200 K for 4.5 ps, cooled it to 1400 K in 9 ps and then to 100 K, and relaxed it. r²SCAN at 500 eV (PAW, Γ point, dipole correction) then relaxed it for up to 12 steps, towards 0.12 eV/Å. Atoms tagged 0 stayed where the potentials put them, and those tagged 2 moved as one body. The undoped stacks' and crystalline oxides' values were calculated beforehand in the DFT code, with the same PAW files. A threshold shift is the vacuum step of a blank, which is the same stack with a layer of HfO₂, less this stack's. In trials with P alone, no chain of bonds joined the silica to the hafnia in 3 of 16 cells. The shift of such a cell is that of two separate faces with the oxide between them, and not of a bonded gate stack.", "check_against_measurements": "This method missed its check: for six elements, differences between mean shifts were 0.32 V off, where 0.25 was allowed and predicting no change gives 0.44. That supports a large change's direction, and not its size. The other quantities are unchecked. No measured shift was compared for Ca. No measured shift was compared for P.", "limits": "There is no silicon channel, gate metal or fixed charge, and the layer was put at the interface by hand. The potentials have no explicit long-range electrostatics. PET-MAD's energies favour large dipoles more than r²SCAN's do, so it probably exaggerates differences between layers. The slab's free faces can set its gap. The melt's height is fixed by an assumed volume for each oxide, which the added thickness mostly repeats.", "note": "This is one small glass. Its step scatters from glass to glass by 0.6 to 1.2 V, depending on the layer, so only the mean of many is a prediction. A state's shares are as the DFT code divides it among the atoms, and another division would give other shares.", "zero_of_the_shifts": "The blank only adds HfO₂ to HfO₂, which should shift nothing, yet its vacuum step lies 0.26 ± 0.05 V from that of the stack with no layer, for an unknown cause. So the zero of these shifts is unsure by about that much, and those from the blank were mostly more negative than the measured ones.", "threshold_shift_of_all_cells_V": {"mean": -0.69, "standard_error": 0.088, "cells": 128, "mean_from_the_stack_with_no_layer": -0.425}, "r2SCAN": {"vacuum_step_hafnia_less_silica_eV": -0.34, "slab_gap_eV": 4.119, "highest_filled_state_shares": {"O": 0.95, "Si": 0.0, "Hf": 0.05, "Ca": 0.0, "P": 0.0}, "lowest_empty_state_shares": {"O": 0.38, "Si": 0.0, "Hf": 0.62, "Ca": 0.0, "P": 0.0}, "threshold_shift_V": -1.663, "largest_force_left_eV_per_angstrom": 0.082, "dopants": {"Ca": {"effective_coordination_number": 4.25, "oxygen_bond_angstrom": 2.332, "share_of_its_oxygens_on_Si": 0.54, "share_of_its_oxygens_on_Hf": 0.58}, "P": {"effective_coordination_number": 3.9, "oxygen_bond_angstrom": 1.535, "share_of_its_oxygens_on_Si": 0.38, "share_of_its_oxygens_on_Hf": 0.38}}, "Si_O_Si_bridges": 39, "oxygens_on_one_Si": 19, "O_O_bonds": 0}, "structure_from_the_learned_potentials": {"cell_angstrom": [10.5, 10.5, 30.0], "elements": "O O Si O Si Si Si O O O O Si O O O O O O O Si O Si O Si O Si Si O O Si O Si O O O O O Si O O Si O Si Si O O Si O O O O Si Si O O O Si O Si O O O O O O O O Si O Si Si O Hf O O Hf O Hf O O Hf O Hf O O O O O Hf Hf O O Hf O O O O Hf O O Hf O O O O O O O Hf Hf O O O O Hf O Hf O Hf Hf O O Hf Hf Hf O O Hf O O Hf O Hf O O O O Hf O Hf O O O O O O O O O Ca Ca O O P O O Ca O Ca Ca P Ca O", "tags": "0111000110110110100101010110110110111100010001011111101100011000100111012211111112222121122112112121121111221221212222211222112122222111221121211111111111111111111", "positions_angstrom": [[1.367, 3.552, 9.39], [1.277, 3.675, 12.148], [5.326, 4.758, 10.48], [4.298, 3.767, 11.203], [2.68, 0.043, 7.595], [1.785, 3.06, 7.894], [7.221, 2.867, 6.279], [0.391, 9.875, 12.321], [8.933, 8.606, 10.836], [1.906, 1.447, 7.827], [6.518, 7.791, 11.138], [10.276, 9.672, 13.942], [5.672, 4.278, 8.982], [0.059, 5.883, 13.989], [4.982, 7.016, 13.206], [3.459, 10.0, 8.941], [3.29, 1.063, 15.905], [0.466, 3.497, 6.969], [2.461, 7.602, 8.92], [10.12, 2.558, 17.93], [6.526, 1.433, 5.878], [9.948, 6.857, 12.909], [8.234, 2.994, 7.631], [7.438, 9.075, 10.823], [9.153, 5.465, 6.901], [5.035, 7.364, 11.669], [6.671, 1.108, 11.918], [6.089, 9.77, 7.112], [7.011, 10.063, 12.005], [2.258, 10.384, 15.456], [8.081, 5.749, 9.219], [10.481, 8.787, 11.148], [10.499, 1.788, 10.764], [5.876, 3.805, 6.492], [8.263, 5.382, 18.751], [0.538, 7.371, 11.722], [4.588, 6.174, 10.646], [1.321, 2.799, 10.849], [10.291, 7.312, 8.214], [7.688, 7.738, 7.689], [4.943, 3.433, 7.802], [10.483, 5.858, 17.914], [8.811, 6.591, 8.022], [9.366, 3.856, 6.749], [3.839, 0.305, 6.447], [3.915, 8.536, 11.132], [5.399, 0.698, 6.844], [2.635, 1.74, 11.064], [8.724, 6.166, 12.03], [6.729, 4.784, 11.276], [0.385, 8.747, 15.14], [9.174, 2.499, 11.316], [8.207, 5.274, 10.792], [5.242, 8.067, 8.902], [9.177, 3.985, 10.754], [0.417, 3.291, 16.693], [3.756, 8.474, 9.473], [8.5, 3.417, 5.359], [6.584, 8.789, 8.279], [1.033, 0.437, 14.455], [7.756, 1.814, 10.963], [1.533, 9.385, 7.298], [3.312, 3.668, 7.592], [7.314, 9.8, 9.328], [5.153, 1.294, 11.459], [0.505, 9.265, 9.691], [5.182, 1.82, 8.034], [8.878, 5.939, 17.342], [8.95, 0.243, 14.142], [3.958, 2.357, 11.821], [1.046, 8.33, 8.477], [9.318, 8.302, 13.424], [8.409, 9.713, 23.106], [4.911, 0.648, 24.634], [3.863, 10.307, 18.913], [3.124, 3.086, 20.475], [6.427, 3.133, 19.117], [5.084, 7.07, 18.109], [8.687, 7.166, 20.42], [5.694, 4.221, 15.346], [1.665, 0.026, 18.889], [10.156, 5.581, 22.825], [1.404, 4.462, 23.11], [3.159, 0.325, 22.822], [3.157, 5.572, 22.816], [5.841, 5.244, 17.982], [10.159, 0.33, 22.814], [5.062, 7.5, 16.185], [9.934, 5.245, 20.1], [6.659, 7.048, 24.207], [1.407, 0.647, 24.635], [1.92, 9.677, 16.927], [4.266, 2.819, 15.308], [1.404, 3.089, 24.585], [8.961, 7.451, 16.806], [0.23, 8.86, 18.643], [4.904, 3.09, 24.588], [0.476, 7.92, 16.896], [3.156, 3.046, 22.628], [9.242, 2.473, 13.008], [6.954, 8.356, 20.368], [8.406, 5.901, 24.641], [5.16, 9.582, 20.936], [5.659, 1.979, 16.562], [1.605, 4.433, 21.055], [1.957, 6.589, 16.533], [10.157, 8.304, 22.628], [6.658, 8.302, 22.624], [6.542, 4.848, 20.01], [10.158, 7.051, 24.213], [4.908, 5.899, 24.63], [2.882, 4.692, 18.973], [10.159, 3.054, 22.627], [2.263, 1.884, 19.267], [3.159, 7.046, 24.203], [3.158, 8.298, 22.62], [10.159, 1.797, 24.208], [6.66, 0.329, 22.817], [6.659, 1.795, 24.212], [2.846, 6.172, 20.524], [8.491, 9.729, 20.892], [8.409, 0.647, 24.634], [1.408, 9.712, 23.106], [3.158, 1.795, 24.213], [10.21, 8.531, 20.531], [4.617, 4.531, 20.939], [8.407, 8.342, 24.58], [1.744, 4.744, 17.323], [4.907, 8.34, 24.578], [8.41, 3.089, 24.582], [4.907, 4.457, 23.11], [6.659, 5.577, 22.818], [8.408, 4.464, 23.112], [1.291, 9.838, 20.821], [2.783, 4.069, 15.749], [8.338, 4.371, 21.001], [1.41, 8.341, 24.579], [4.909, 9.711, 23.106], [5.777, 6.742, 20.23], [6.867, 3.516, 17.084], [1.41, 5.9, 24.636], [0.036, 1.036, 18.272], [6.653, 3.05, 22.631], [0.905, 6.777, 20.497], [10.458, 3.56, 19.193], [6.242, 0.454, 19.208], [3.355, 7.348, 19.085], [4.516, 1.52, 20.715], [8.509, 2.508, 17.87], [5.264, 10.346, 17.055], [7.944, 1.728, 20.019], [6.932, 1.619, 13.464], [3.805, 2.264, 13.405], [8.382, 1.679, 14.092], [6.414, 8.508, 18.451], [8.155, 5.035, 16.23], [3.327, 7.204, 14.809], [8.351, 2.442, 15.34], [0.579, 3.751, 14.237], [2.647, 10.271, 12.486], [4.922, 0.271, 19.948], [6.555, 6.238, 14.904], [3.106, 9.387, 14.468]]}, "structure_after_r2SCAN": {"cell_angstrom": [10.5, 10.5, 30.0], "elements": "O O Si O Si Si Si O O O O Si O O O O O O O Si O Si O Si O Si Si O O Si O Si O O O O O Si O O Si O Si Si O O Si O O O O Si Si O O O Si O Si O O O O O O O O Si O Si Si O Hf O O Hf O Hf O O Hf O Hf O O O O O Hf Hf O O Hf O O O O Hf O O Hf O O O O O O O Hf Hf O O O O Hf O Hf O Hf Hf O O Hf Hf Hf O O Hf O O Hf O Hf O O O O Hf O Hf O O O O O O O O O Ca Ca O O P O O Ca O Ca Ca P Ca O", "tags": "0111000110110110100101010110110110111100010001011111101100011000100111012211111112222121122112112121121111221221212222211222112122222111221121211111111111111111111", "positions_angstrom": [[1.367, 3.552, 9.39], [1.287, 3.671, 12.139], [5.328, 4.783, 10.475], [4.294, 3.809, 11.203], [2.68, 0.043, 7.595], [1.785, 3.06, 7.894], [7.221, 2.867, 6.279], [0.353, 9.909, 12.268], [8.915, 8.591, 10.798], [1.906, 1.447, 7.827], [6.499, 7.783, 11.16], [10.263, 9.697, 13.879], [5.672, 4.278, 8.982], [0.108, 5.931, 13.975], [4.848, 7.058, 13.185], [3.459, 10.0, 8.941], [3.154, 1.222, 15.869], [0.466, 3.497, 6.969], [2.461, 7.602, 8.92], [9.917, 2.802, 17.817], [6.526, 1.433, 5.878], [9.952, 6.877, 12.903], [8.234, 2.994, 7.631], [7.419, 9.063, 10.824], [9.153, 5.465, 6.901], [4.994, 7.379, 11.656], [6.682, 1.114, 11.895], [6.089, 9.77, 7.112], [6.978, 10.058, 11.993], [2.181, 10.514, 15.394], [8.081, 5.749, 9.219], [10.456, 8.79, 11.134], [10.525, 1.784, 10.744], [5.876, 3.805, 6.492], [8.078, 5.643, 18.606], [0.544, 7.393, 11.711], [4.58, 6.197, 10.609], [1.336, 2.8, 10.844], [10.291, 7.312, 8.214], [7.688, 7.738, 7.689], [4.943, 3.433, 7.802], [10.301, 6.11, 17.766], [8.811, 6.591, 8.022], [9.366, 3.856, 6.749], [3.839, 0.305, 6.447], [3.903, 8.563, 11.115], [5.399, 0.698, 6.844], [2.666, 1.77, 11.012], [8.758, 6.159, 12.007], [6.729, 4.808, 11.27], [0.498, 8.713, 14.961], [9.196, 2.48, 11.305], [8.217, 5.266, 10.792], [5.242, 8.067, 8.902], [9.167, 3.965, 10.742], [0.172, 3.5, 16.541], [3.756, 8.474, 9.473], [8.5, 3.417, 5.359], [6.584, 8.789, 8.279], [0.937, 0.514, 14.392], [7.794, 1.772, 10.938], [1.533, 9.385, 7.298], [3.312, 3.668, 7.592], [7.314, 9.8, 9.328], [5.177, 1.345, 11.42], [0.505, 9.265, 9.691], [5.182, 1.82, 8.034], [8.701, 6.177, 17.192], [8.903, 0.217, 14.11], [3.973, 2.387, 11.8], [1.046, 8.33, 8.477], [9.29, 8.321, 13.373], [8.188, 10.004, 22.952], [4.69, 0.94, 24.48], [3.684, 10.625, 18.76], [2.933, 3.389, 20.324], [6.178, 3.434, 19.073], [4.814, 7.315, 17.989], [8.445, 7.484, 20.229], [5.519, 4.395, 15.287], [1.484, 0.297, 18.764], [9.935, 5.872, 22.671], [1.184, 4.753, 22.956], [2.938, 0.616, 22.668], [2.936, 5.864, 22.662], [5.647, 5.517, 17.878], [9.938, 0.621, 22.66], [4.81, 7.678, 16.067], [9.765, 5.518, 19.962], [6.438, 7.34, 24.053], [1.186, 0.938, 24.481], [1.769, 9.83, 16.845], [4.128, 2.973, 15.271], [1.183, 3.38, 24.43], [8.825, 7.677, 16.617], [0.028, 9.119, 18.499], [4.683, 3.382, 24.434], [0.37, 8.081, 16.828], [2.936, 3.338, 22.474], [9.256, 2.448, 12.988], [6.724, 8.695, 20.188], [8.185, 6.192, 24.487], [4.9, 9.858, 20.798], [5.507, 2.196, 16.547], [1.385, 4.74, 20.902], [1.868, 6.737, 16.54], [9.936, 8.595, 22.474], [6.437, 8.593, 22.47], [6.347, 5.182, 19.908], [9.938, 7.342, 24.059], [4.687, 6.19, 24.476], [2.731, 4.991, 18.862], [9.938, 3.345, 22.473], [2.085, 2.176, 19.119], [2.938, 7.337, 24.049], [2.937, 8.589, 22.465], [9.938, 2.088, 24.054], [6.439, 0.621, 22.663], [6.438, 2.086, 24.058], [2.623, 6.485, 20.424], [8.268, 10.042, 20.752], [8.188, 0.938, 24.48], [1.187, 10.003, 22.952], [2.937, 2.087, 24.058], [9.972, 8.83, 20.376], [4.419, 4.842, 20.815], [8.187, 8.634, 24.426], [1.541, 4.896, 17.263], [4.686, 8.632, 24.424], [8.189, 3.38, 24.428], [4.686, 4.749, 22.955], [6.438, 5.868, 22.664], [8.187, 4.755, 22.958], [1.067, 10.135, 20.672], [2.602, 4.176, 15.704], [8.156, 4.647, 20.846], [1.189, 8.632, 24.425], [4.688, 10.003, 22.952], [5.569, 7.061, 20.085], [6.67, 3.766, 17.068], [1.189, 6.191, 24.482], [-0.128, 1.289, 18.126], [6.432, 3.342, 22.477], [0.675, 7.076, 20.352], [10.382, 3.877, 18.989], [6.08, 0.688, 19.145], [3.117, 7.681, 19.006], [4.331, 1.817, 20.581], [8.306, 2.791, 17.888], [5.168, 10.536, 16.955], [7.654, 2.064, 20.077], [6.938, 1.639, 13.43], [3.794, 2.287, 13.373], [8.382, 1.674, 14.079], [6.154, 8.767, 18.26], [7.975, 5.227, 16.118], [3.065, 7.33, 14.713], [8.34, 2.421, 15.33], [0.554, 3.78, 14.231], [2.611, 10.354, 12.447], [4.717, 0.563, 19.823], [6.342, 6.426, 14.897], [3.086, 9.558, 14.416]]}, "run_times": ["melt and quench of 2 cells with the learned potential PET-MAD, 64 runs (163 atoms): 2,156 to 5,299 s each on 4 vCPUs (AMD EPYC, Intel Xeon).", "r²SCAN relaxation, 128 runs (163 atoms): 114 to 1,486 s each on 16 vCPUs (AMD EPYC, Intel Xeon).", "HSE06 single point, 4 runs (163 atoms): 415 to 686 s each on 16 vCPUs (AMD EPYC, Intel Xeon)."]}